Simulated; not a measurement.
{"formula": "Lu(OH)2Cl", "space_group": "P2_1/m", "property": "large polarons", "method": {"name": "r²SCAN+rVV10, by Fröhlich's model and Feynman's solution of it, from the band masses, the Born charges and the vibrations at Γ, with the response to a field in r²SCAN", "program": "dft", "known_error": "In our tests on six simple semiconductors and halides, the electrons' coupling lay within 20% of the value that follows from measurements in five (listed by Devreese, arXiv:cond-mat/0004497) and was half of it in CuCl (whose measured phonon we took from memory), and holes, edges of d or f bands and compounds of Pb, Bi or Po weren't tested."}, "notes": ["Masses are in electron masses, at the polar phonons' energy from each band edge, and α is the Fröhlich coupling. The model leaves out short-range forces, which can trap a carrier whatever its α.", "The remaining notes are on the crystal's structure and ground state.", "The gap in r²SCAN+rVV10 is typically 20 to 30% too narrow, by our tests."], "structure": {"cell": {"a": 6.13, "b": 3.493, "c": 6.518, "beta": 104.91}, "sites": [["Lu", "2e", 0.2203, 0.25, 0.3927], ["O", "2e", 0.0437, 0.25, 0.6603], ["O", "2e", 0.6053, 0.25, 0.4069], ["H", "2e", 0.133, 0.25, 0.8064], ["H", "2e", 0.6269, 0.25, 0.2648], ["Cl", "2e", 0.7267, 0.25, 0.9238]], "relaxed_in": "r²SCAN+rVV10", "starting_structure": "a measured one from the Crystallography Open Database"}, "values": {"electron_frohlich_coupling": 3.32, "electron_polaron_binding_meV": 164, "electron_polaron_mass_m_e": 2.1, "hole_frohlich_coupling": 4.55, "hole_polaron_binding_meV": 230, "hole_polaron_mass_m_e": null, "mean_longitudinal_polar_phonon_meV": 47}, "ground_state": {"method": "r²SCAN+rVV10", "program": "dft", "energy_above_hull_meV_per_atom": 0, "magnetic_order": "none"}, "notes_on_the_results": {"notes": ["ε∞ is 3.37 and ε₀ is 9.22, and 1/ε∞ − 1/ε₀, as a mean over directions, is 0.187. The longitudinal polar modes that screen most lie between 19 and 99 meV. One mean stands for them only roughly.", "Electrons, at Γ: the conductivity mass is 1.0, and α uses ⟨√m⟩² = 1.0. Summed over the polar modes, α is 3.32, and with a mean phonon of 47 meV the length √(ħ/2mω) is 9.0 Å. The polaron is bound by 164 meV, and its mass is 2.1.", "Holes, at Γ: the conductivity mass is 1.6, and α uses ⟨√m⟩² = 1.9. Summed over the polar modes, α is 4.55, and with a mean phonon of 47 meV the length √(ħ/2mω) is 6.6 Å. The polaron is bound by 230 meV, and its mass is 7.6. With the band's anisotropy, the coupling adds to the polaron's mass, to first order, as α = 6.37 would in a round band. By direction and band, the masses run from about 0.49 to 4.6 or more, so one mass stands for them only roughly. The polaron's mass counts as no value, since at so strong a coupling it rises steeply with any error in α, and the carrier may trap itself.", "Each band within 0.12 eV of an edge is calculated out to 0.4 Å⁻¹ from it, and interpolated smoothly between the calculated directions. The conductivity mass is from the carriers' mean squared speed in those bands, by Boltzmann's weights. Their kT is set to two fifths of the phonons' energy, so that a parabolic band's current would be carried at that energy.", "For the coupling and the range of masses, a band is taken as a parabola in each direction, which understates α and the polaron's mass where it flattens further out. Where it doesn't reach the phonons' energy, the parabola is fitted where it comes nearest to that, and is rough. In the coupling, a split-off band counts by its Boltzmann factor at 300 K, or is left out if it's over 0.04 eV away and flat in some direction. A polaron's mass is the conductivity mass times the factor that Feynman's whole solution gives for the ellipsoid that best fits its band."]}, "run_times": {"this_property": ["r²SCAN+rVV10 finite-difference Γ-point phonons with their ground state (12 atoms, 72 k-points): 41 s on 16 vCPUs (AMD EPYC).", "r²SCAN DFPT permittivity and Born charges with their ground state (12 atoms, 72 k-points, further k-points of its own for the field's response): 14 s on 16 vCPUs (AMD EPYC).", "r²SCAN+rVV10 single point with band energies (12 atoms, 72 k-points, bands at 105 k-points): 8 s on 16 vCPUs (AMD EPYC).", "Together these used 17 vCPU-minutes."]}}